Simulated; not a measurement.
{"formula": "Sb2Te3", "space_group": "R-3m", "property": "a dopant's or impurity's charge states, levels and formation energy", "of": {"defect": "interstitial B"}, "series": ["Guests between the atoms in Sb2Te3 (R-3m)", "B between the atoms in different crystals"], "results": {"r²SCAN+rVV10": {"method": {"name": "r²SCAN+rVV10 supercell at one k-point, searched from several starting structures in PBEsol, corrected for its size, and set against HSE06's band edges, with the energies of the states that are stable or nearly so from a larger supercell of 95 atoms at four k-points", "program": "VASP 6.6.1 for the supercells and the alignment of the band edges, and our DFT code for the host's permittivities, gap in HSE06 and competing phases, with our own scripts for the search, the relaxations and the size correction", "known_error": "As it's run here, against 10 measured levels of interstitials (all in Si or Ge), this method was 0.08 eV off on average, or 7% of the gap (18% at worst), where guessing mid-gap is 27% off. Any that it didn't find in the gap (2) count as at its edge. That passed our mark. For impurities of all sorts it missed our pass mark in Ge, since it lacked over a fifth of the levels and it often mistook the change from one guest to another: 29 levels were 24% of the gap off on average, and mostly too high. The tests of the method as it's run here weren't blind: the calculation, and our rules for which values count, were refined after results on those cases had been seen, though nothing was fitted to them. Formation energies were checked only for 8 interstitial 3d metals in Si, and were 0.43 eV (16%) from measured ones on average, and mostly too low.", "formation_energies": "They are VASP's, all lowered by 0.05 eV, which is our DFT code's difference from it on single points at a charge of +1, each with its own elements. That is because VASP's PAW files here are lighter."}, "values": {"host_band_gap_in_HSE06_eV": 0.43, "stable_charges": [3, 1], "further_charges_may_be_stable": true, "transition_levels": [{"charges": "+3/+1", "above_valence_band_eV": 0.07, "below_conduction_band_eV": 0.36}], "formation_energy_with_fermi_level_at_valence_band_top_eV": {"+3": 1.91, "+2": 2.03, "+1": 2.06}, "formation_energy_with_fermi_level_in_mid_gap_eV": 2.27, "growth_for_these_energies": {"favours_the_defect": "most", "chemical_potentials_from_elements_at_0_K_eV": {"B": 0.0}, "in_equilibrium_with": ["elemental B"]}}, "bader_charges": {"method": "Bader's partition of r²SCAN+rVV10's density in our DFT code, on VASP's structures and spins, in units of e. They are usually much smaller than formal charges.", "by_the_cell's_charge": {"+3": {"guest": 0.05, "nearest_neighbours": [{"element": "Te", "count": 4, "mean_charge": -0.21, "in_the_perfect_crystal": -0.35}]}, "+1": {"guest": -0.1, "nearest_neighbours": [{"element": "Sb", "count": 1, "mean_charge": 0.53, "in_the_perfect_crystal": 0.59}, {"element": "Te", "count": 3, "mean_charge": -0.33, "in_the_perfect_crystal": -0.5}]}, "−1": {"guest": -0.48, "nearest_neighbours": [{"element": "Sb", "count": 3, "mean_charge": 0.55, "in_the_perfect_crystal": 0.59}, {"element": "Te", "count": 1, "mean_charge": -0.24, "in_the_perfect_crystal": -0.5}]}}}, "second_code": {"method": "Our DFT code repeated the stable states in r²SCAN+rVV10 as single points on VASP's structures and spins, with its own PAW files and its own energies of the elements. It then searched each for a lower electronic state, with the spin free and the atoms held. The structures, the band edges, any change in a larger supercell and any hydrogen-like estimate are taken from the first calculation, so those aren't checked.", "levels_above_valence_band": {"(+3/+1)": {"VASP_eV": 0.07, "dft_eV": 0.07, "difference_as_percent_of_the_gap": -0.5}}, "formation_energy_from_the_elements_in_mid_gap": {"VASP_eV": 2.32, "dft_eV": 2.27, "difference_as_percent": -2.2}, "search_by_charge": {"+3": "It found no state more than 0.05 eV lower.", "+1": "It found no state more than 0.05 eV lower.", "−1": "It found no state more than 0.05 eV lower."}}}, "HSE06": {"method": {"name": "HSE06 supercell at one k-point, with the atoms relaxed from where r²SCAN+rVV10 left them after a search in PBEsol, and corrected for its size, with r²SCAN+rVV10's changes of energy in a larger supercell of 95 atoms at four k-points", "program": "Our DFT code, after the semilocal runs in VASP 6.6.1, with our own scripts for the search, the relaxations and the size correction", "known_error": "As it's run here, against 9 measured levels of interstitials (all in Si or Ge), this method was 0.13 eV off on average, or 12% of the gap (28% at worst), where guessing mid-gap is 26% off. Any that it didn't find in the gap (2) count as at its edge. That missed our pass mark, since it lacked over a fifth of the levels. It gave no value for 1 more. For impurities of all sorts it missed our pass mark in Ge, since it lacked over a fifth of the levels and it often mistook the change from one guest to another: 30 levels were 24% of the gap off on average, and mostly too high. The tests of the method as it's run here weren't blind: the calculation, and our rules for which values count, were refined after results on those cases had been seen, though nothing was fitted to them."}, "values": {"host_band_gap_eV": 0.47, "stable_charges": [3, 1, 0], "further_charges_may_be_stable": true, "transition_levels": [{"charges": "+3/+1", "above_valence_band_eV": 0.12, "below_conduction_band_eV": 0.36}, {"charges": "+1/0", "rests_on": "a hydrogen-like model with r²SCAN's band mass", "above_valence_band_eV": 0.47, "below_conduction_band_eV": 0.0, "kind": "shallow donor"}]}}, "DD-RSH-CAM": {"method": {"name": "DD-RSH-CAM supercell at one k-point, with the atoms relaxed from where r²SCAN+rVV10 left them after a search in PBEsol, and corrected for its size, with r²SCAN+rVV10's changes of energy in a larger supercell of 95 atoms at four k-points", "program": "Our DFT code, after the semilocal runs in VASP 6.6.1, with our own scripts for the search, the relaxations and the size correction", "known_error": "As it's run here, against 9 measured levels of interstitials (all in Si or Ge), this method was 0.23 eV off on average, or 20% of the gap (54% at worst), and mostly too high, where guessing mid-gap is 26% off. Any that it didn't find in the gap (2) count as at its edge. That missed our pass mark, since it lacked over a fifth of the levels. It gave no value for 1 more. For impurities of all sorts it missed our pass mark in Ge, since it lacked over a fifth of the levels and it often mistook the change from one guest to another: 30 levels were 23% of the gap off on average, and mostly too high. The tests of the method as it's run here weren't blind: the calculation, and our rules for which values count, were refined after results on those cases had been seen, though nothing was fitted to them."}, "values": {"host_band_gap_eV": 0.28, "stable_charges": [3, 1, 0], "further_charges_may_be_stable": true, "transition_levels": [{"charges": "+3/+1", "above_valence_band_eV": 0.0, "below_conduction_band_eV": 0.28}, {"charges": "+1/0", "rests_on": "a hydrogen-like model with r²SCAN's band mass", "above_valence_band_eV": 0.28, "below_conduction_band_eV": 0.0, "kind": "shallow donor"}]}}}, "formation_energy_from_the_elements_in_mid_gap": {"about": "The guest comes from its element at 0 K, and any atom that it replaces returns to its own, so no compound limits their chemical potentials. The Fermi level is in the middle of HSE06's gap, and each method has its own lowest charge there. The elements have r²SCAN's structures and magnetic orders in each method, but for weak moments and moves worth under 0.05 eV, and any change that r²SCAN found in a larger supercell is added in each. Unless it's noted otherwise, the r²SCAN and rev-vdW-DF2 values are VASP's, shifted by our DFT code's difference from it on single points in r²SCAN. The HSE06 value comes from the same code and supercells as its levels, with no dispersion forces. The rev-vdW-DF2 value comes from single points in VASP on r²SCAN's structures and spins, at each charge within 0.5 eV of the lowest in r²SCAN. HSE06's and rev-vdW-DF2's formation energies haven't been checked against measurements.", "r²SCAN+rVV10": {"program": "VASP, shifted towards our DFT code", "charge": 1, "energy_eV": 2.27}, "HSE06": {"program": "our DFT code", "charge": 1, "energy_eV": 2.2, "by_charge_with_fermi_level_at_valence_band_top_eV": {"+3": 1.73, "+1": 1.96}}, "rev-vdW-DF2": {"program": "VASP, shifted towards our DFT code", "charge": 1, "energy_eV": 2.33}, "agreement": {"on_the_sign": "they agree", "spread_eV": 0.13, "spread_as_percent_of_the_mean_size": 6}}, "explaining_quantities": {"about": "These are for the first supercell, and the charges that came out stable, except those whose energy is only an estimate. Each functional relaxes from the last one's structure, and stops once it's predicted to gain under 8 meV more (16 in r²SCAN, after its first step), so distances may be a few hundredths of an Å off its own minimum, or still the last one's. One k-point can split bonds that should be equal, by as much as 6% for a soft centre in a narrow gap, and so a splitting of that size doesn't show a real distortion. A guest's move off its site may be false too. Orbitals are Kohn–Sham ones at the supercell's one k-point, which misses the band edges, and count from that functional's own valence-band top with no correction for the cell's charge, so they aren't transition levels. The nearest atoms needn't all be bonded.", "host_band_edges_on_r²SCAN+rVV10's_structure_with_the_mean_potentials_aligned": {"r²SCAN+rVV10": {"valence_band_top_eV": 0.0, "conduction_band_bottom_eV": 0.26}, "HSE06": {"valence_band_top_eV": -0.16, "conduction_band_bottom_eV": 0.27}}, "host_static_permittivity_in_r²SCAN_principal_values": [32.1, 232.4, 232.4], "r²SCAN+rVV10": {"moments_and_shares": "within VASP's atomic spheres", "by_charge": {"+3": {"nearest_atoms_Å": {"Te": [2.28, 2.3, 2.3, 2.32]}, "largest_move_of_a_host_atom_Å": 0.3, "the_cell's_moment_μB": 0, "highest_filled_orbital": {"percent_on_the_guest": 0}, "lowest_empty_orbital": {"eV": 0.31, "percent_on_the_guest": 4}}, "+1": {"nearest_atoms_Å": {"Te": [2.29, 2.3, 2.32], "Sb": [2.34]}, "largest_move_of_a_host_atom_Å": 1.3, "the_cell's_moment_μB": 0, "highest_filled_orbital": {"eV": -0.22, "percent_on_the_guest": 1}, "lowest_empty_orbital": {"eV": 0.44, "percent_on_the_guest": 1}}, "-1": {"is_settled": false, "nearest_atoms_Å": {"Te": [2.14], "Sb": [2.3, 2.32, 2.33]}, "largest_move_of_a_host_atom_Å": 0.98, "the_cell's_moment_μB": 0, "highest_filled_orbital": {"eV": -0.29, "percent_on_the_guest": 3}, "lowest_empty_orbital": {"eV": 0.05, "percent_on_the_guest": 4}}}}, "HSE06": {"moments_and_shares": "Hirshfeld's and Voronoi's, in our DFT code", "by_charge": {"+3": {"nearest_atoms_Å": {"Te": [2.26, 2.27, 2.28, 2.3]}, "largest_move_of_a_host_atom_Å": 0.35, "the_cell's_moment_μB": 0, "highest_filled_orbital": {"eV": -0.3, "percent_on_the_guest": 1}, "lowest_empty_orbital": {"eV": 0.65, "percent_on_the_guest": 2}}, "+1": {"nearest_atoms_Å": {"Te": [2.29, 2.29, 2.31], "Sb": [2.33]}, "largest_move_of_a_host_atom_Å": 1.31, "the_cell's_moment_μB": 0, "highest_filled_orbital": {"eV": -0.22, "percent_on_the_guest": 2}, "lowest_empty_orbital": {"eV": 0.71, "percent_on_the_guest": 1}}}}, "DD-RSH-CAM": {"moments_and_shares": "Hirshfeld's and Voronoi's, in our DFT code", "by_charge": {"+3": {"nearest_atoms_Å": {"Te": [2.28, 2.28, 2.3, 2.32]}, "the_cell's_moment_μB": 0, "highest_filled_orbital": {"percent_on_the_guest": 1}, "lowest_empty_orbital": {"eV": 0.42, "percent_on_the_guest": 3}}, "+1": {"nearest_atoms_Å": {"Te": [2.29, 2.3, 2.31], "Sb": [2.34]}, "largest_move_of_a_host_atom_Å": 1.3, "the_cell's_moment_μB": 0, "highest_filled_orbital": {"eV": -0.23, "percent_on_the_guest": 2}, "lowest_empty_orbital": {"eV": 0.53, "percent_on_the_guest": 1}}}}}, "structure": {"host": {"relaxed_in": "r²SCAN+rVV10", "relaxed_by": "our DFT code", "cell": {"a": 4.286, "c": 30.922}, "sites": [["Sb", "6c", 0, 0, 0.3973], ["Te", "3a", 0, 0, 0], ["Te", "6c", 0, 0, 0.2145]], "starting_structure": "a measured one from the Crystallography Open Database"}, "defect_in_r²SCAN+rVV10": {"supercell_vectors_Å": [[10.716, -3.712, 0.0], [-4.286, 2.475, -10.307], [0.0, 14.849, 0.0]], "the_16_nearest_atoms_from_the_guest_by_charge_Å": {"+3": [["Te", 0.05, 0.0, 2.28], ["Te", -1.89, 1.1, -0.69], ["Te", 1.92, 1.06, -0.7], ["Te", -0.01, -2.23, -0.63], ["Sb", -2.15, -1.26, -2.57], ["Sb", 2.2, -1.38, -2.46], ["Sb", 0.03, 2.51, -2.58], ["Te", 0.07, -0.03, -4.51], ["Sb", -2.21, -1.35, 3.84], ["Sb", 0.04, 2.62, 3.92], ["Te", -4.23, -0.04, 2.15], ["Sb", 2.3, -1.39, 3.96], ["Te", -2.05, 3.75, 2.19], ["Te", -2.07, -3.78, 2.17], ["Te", 2.2, 3.72, 2.22], ["Te", 4.38, -0.05, 2.15]], "+1": [["Te", -1.87, 1.09, -0.77], ["Te", 1.9, 1.06, -0.74], ["Te", 0.0, -2.2, -0.73], ["Sb", 0.05, 0.03, 2.34], ["Sb", 2.19, -1.27, -2.89], ["Sb", -2.14, -1.27, -2.94], ["Sb", 0.04, 2.49, -2.98], ["Te", -2.42, -1.41, 2.85], ["Te", 2.49, -1.56, 2.83], ["Te", -0.11, 2.98, 2.87], ["Sb", -4.27, -0.03, 0.99], ["Sb", 2.11, 3.74, 1.08], ["Sb", 4.34, -0.09, 1.07], ["Sb", -2.17, -3.77, 1.06], ["Sb", -2.16, 3.8, 1.02], ["Sb", 2.22, -3.79, 0.98]], "-1, not settled": [["Te", -1.54, 1.2, 0.86], ["Sb", -0.73, -1.71, -1.36], ["Sb", 1.22, 1.44, -1.35], ["Sb", 1.27, -0.72, 1.81], ["Te", 1.28, -0.8, -3.32], ["Te", 1.4, -3.35, 0.42], ["Te", 3.64, 0.57, 0.5], ["Sb", -3.18, 2.02, -1.47], ["Sb", -3.07, -0.6, 2.68], ["Te", -2.95, -0.53, -2.99], ["Te", -2.94, -3.01, 0.58], ["Sb", 3.47, -1.95, -1.58], ["Te", -0.83, 2.93, -3.01], ["Te", -0.76, -1.75, 4.05], ["Te", 1.29, 4.25, 0.6], ["Sb", -0.81, 3.31, 2.93]]}}}, "notes": {"on all the methods": ["Charges from +3 to −1 were calculated, in a supercell of 50 atoms whose images lie 11.3 Å apart. There, at one mean-value k-point, away from Γ, VASP relaxed 102 defect structures with PBEsol, and then, with r²SCAN+rVV10, the best at each charge that the defect held. A relaxation stops, often at its first step in the second functional, once it is predicted to gain under 4 meV more in the first or 8 meV in the second (16 after its first step), and that gain is counted. One that runs out of steps may have up to 50 meV left. The size correction (after Kumagai and Oba) uses a static permittivity of 32 to over 200 by axis. Across a direct gap of only 0.29 eV that permittivity may be too large, and so the correction too small. It may also be unconverged. Of the structures in PBEsol, 48 began from random places, at charges of +3, +2, +1 and −1, and six of these came to no usable end. Where PBEsol left other forms near the best there, the lowest few were relaxed in r²SCAN+rVV10 too. Last, eleven in PBEsol began from the best structure of a nearby charge. That stage, with its finds carried to nearby charges, lowered the first supercell's own state by 0.16 eV at −1. Since the first supercell's size can decide between close structures, one more of them, at a charge of +3, was relaxed in r²SCAN+rVV10 in a larger one too. No clearly lower state came of that.", "That near the valence-band top, and at so high a charge, (+3/+1) may not lie in the gap at all, given the error of the correction for the cell's size.", "Only its likeliest places and some random ones were calculated, so a lower one may have been missed.", "A guest that takes a host atom's site, and leaves that atom between the others, can count as this defect too, but the search often misses such forms. The values aren't compared with those of the two as separate defects, which may cost less.", "Only the nearest neighbours are listed, so longer bonds may be left out.", "Every value leaves out spin–orbit coupling, which in r²SCAN+rVV10 narrows the host's gap by 0.16 eV (59%).", "The host was relaxed with its symmetry kept. On a coarser k-mesh that both codes took, VASP's gap with the supercell's PAW files differs from our DFT code's in HSE06 by −0.080 eV (−18.4%), and in DD-RSH-CAM by −0.078 eV (−27.9%). The conduction-band bottom is set by our DFT code's gap, so depths below it from VASP's cells would change by as much against VASP's own.", "DD-RSH-CAM's share of exact exchange comes from the electronic permittivity in r²SCAN, and wasn't made self-consistent. Fitted to the screening in the random-phase approximation on r²SCAN's bands, its inverse range is 1.18 Å⁻¹.", "Spin–orbit coupling closes the host's gap in r²SCAN, or nearly does, and may invert its bands, so that gap's change may understate how far the edges move.", "The search can still miss a lower structure. In 91 settled defects of a random sample, twelve further random starting structures at each charge that they held lowered the least energy at some Fermi level by over 0.1 eV in 11, in r²SCAN's first supercell. The median of those falls was 0.4 eV (17% of the gap), and the largest 1.9 eV. Counting unstable charges too, 27 of 424 states fell by over 0.1 eV. This record's values include no such further random structures.", "At a charge of −1, the stage with random starts replaced the search's earlier state, for a gain of under 0.5 eV. That earlier state didn't go on to any larger supercell or hybrid, where it could be the lower. ", "To scale any error here, 0.1 eV is 23% of this crystal's gap in HSE06. The tests and other runs of ours that the methods' notes cite mostly used earlier builds of the programs."], "on r²SCAN+rVV10": ["Aligned by the mean electrostatic potential, HSE06's valence-band top lies 0.16 eV below r²SCAN+rVV10's, and its conduction-band bottom 0.02 eV above r²SCAN+rVV10's, whose gap is 0.26 eV with the supercell's settings. Unless it is said below, a deep level stays put while those edges move, so its depth changes by that edge's shift.", "With r²SCAN+rVV10, VASP also relaxed the states that are stable or nearly so in a larger supercell, of 95 atoms whose images lie 14.9 Å apart, and corrected them likewise. That changed their energies by +0.05 eV at +3, +0.05 eV at +2, +0.03 eV at +1 and +0.04 eV at 0. In that cell they and the perfect crystal were last relaxed with four k-points in place of one, which by itself changed their energies by up to 0.20 eV. One more state was run in that cell, but at a charge of −1, a filled level lies too near an empty one there to be sure that it holds its electrons, so its energy is less sure. The results include those changes, while the structures are the first cell's. Any other charge takes the change of the nearest one that was repeated. Counting from the valence-band top, the first cell alone gave (+3/+1) at 0.08 eV; (+1/−1) at 0.43 eV. Not all of that is settled.", "The level (+3/+1) takes more than one electron at once, but there the charge +2 lies 0.05 eV higher, so near that a negative U isn't shown.", "At a charge of +3, it has 4 Te at 2.28 to 2.32 Å. At a charge of +1, it has 3 Te at 2.30 Å and 1 Sb at 2.34 Å, and one Sb atom has moved 1.3 Å away from it. At a charge of −1, it has 1 Te at 2.14 Å and 3 Sb at 2.30 to 2.33 Å, and one Te atom has moved 1.0 Å away from it.", "At a charge of −1 the larger supercell gave no usable energy for its lowest state, so that charge's energy and levels aren't settled. Whether a charge more negative than +1 is stable isn't known, since that turns on an energy that this method can't give.", "These numbers aren't settled, and are only for information. With the Fermi level at the valence-band top, the formation energy came out at 2.92 eV at a charge of −1. Counted from the valence-band top, the runs put the level (+1/−1) at 0.43 eV.", "The level (+3/+1) lies inside r²SCAN's own valence band, and would leave the gap if it moved with that edge to HSE06's.", "The chemical potentials rest on energies at 0 K in r²SCAN+rVV10, by our DFT code, of the elements, the host and any competing phases, each relaxed within its symmetry and searched for lower magnetic states in small cells. Those phases were picked from lists of known and predicted crystals by earlier calculations and learned potentials' estimates, so one may have been missed. Unmeasured cells that seem to be only the host with a little of the guest weren't counted."], "on HSE06": ["Our DFT code then relaxed the perfect cell and five of the defect's structures in HSE06, on the same lattice but without dispersion forces. The perfect cell's atoms moved by up to 0.03 Å, which gained 0.04 eV, and the defect's structures were given the same moves beforehand. The valence-band top and the gap of 0.47 eV are HSE06's by our DFT code for the crystal's own cell, whose atoms were relaxed likewise, but on a k-mesh and with its symmetry kept. That widened the gap by 0.04 eV.", "The study in r²SCAN has these doubts. At a charge of −1 the larger supercell gave no usable energy for its lowest state, so that charge's energy and levels aren't settled. Whether a charge more negative than +1 is stable isn't known, since that turns on an energy that this method can't give. The hybrid started only from its structures, so a level beside a charge of −1 isn't settled here either.", "At each structure's end our DFT code searched for a lower electronic state, with the net spin free. The atoms were held in that search, so it can miss a state that is lower only once they have moved. For the states that count it found none more than 0.03 eV lower.", "With r²SCAN+rVV10, VASP also relaxed the states that are stable or nearly so in a larger supercell, of 95 atoms whose images lie 14.9 Å apart, and corrected them likewise. That changed their energies by +0.05 eV at +3, +0.05 eV at +2, +0.03 eV at +1 and +0.04 eV at 0. In that cell they and the perfect crystal were last relaxed with four k-points in place of one, which by itself changed their energies by up to 0.20 eV. One more state was run in that cell, but at a charge of −1, a filled level lies too near an empty one there to be sure that it holds its electrons, so its energy is less sure. HSE06 wasn't run in that cell, and its energies at those charges are given the same changes. Any other charge takes the change of the nearest one that was repeated.", "As the Fermi level rises through the gap, the defect's charge goes from +3 to +1, then 0. (+3/+1) lies 0.12 eV above the valence-band top and 0.36 eV below the conduction-band bottom. It takes more than one electron at once (negative U), and there the charge +2 lies 0.12 eV higher. (+1/0) is shallow: no deeper state of its electron was found, and a hydrogen-like model with a calculated band mass of 0.28 free-electron masses binds it by under 0.01 eV. No negative state was found to be stable in the gap (though the crossing (+1/−1) lies only 0.05 eV inside the conduction band).", "Counting from the valence-band top, the study from r²SCAN+rVV10's energies, in HSE06's gap of 0.43 eV on r²SCAN's structure, has (+3/+1) at 0.07 eV; (+1/−1) at 0.43 eV. Not all of that study's levels are settled.", "At a charge of +3, it has 4 Te at 2.26 to 2.30 Å. At a charge of +1, it has 3 Te at 2.30 Å and 1 Sb at 2.33 Å, and one Sb atom has moved 1.3 Å away from it.", "At a charge of −1 it can rearrange, but the best such structure that was found misses being stable by 0.10 eV where it comes nearest: it has 1 Te at 2.12 Å and 3 Sb at 2.30 Å, and one Te atom has moved 1.0 Å away from it.", "The defect's own relaxation in HSE06 gained 0.05 eV at +3, 0.01 eV at +2, 0.02 eV at +1, 0.06 eV at 0 and 0.06 eV at −1.", "The following capture's numbers are only for information, and aren't settled, since one of its two states isn't counted as stable. At a charge of +2 the defect can capture a hole from the valence-band top, which frees 0.24 eV. The atoms then rearrange, by 23.5 amu^½ Å in mass-weighted distance, and give 0.32 eV to phonons, which is more than that, so it gives off no light. Of that relaxation, 0.11 eV is the correction for the cell's size, mostly for the ions' polarisation beyond it. The motion and its forces are only those within the cell. An atom moves by 1.5 Å or more, even to the nearest copy of the final structure. By the forces that set off that motion, the phonons' mean energy is 12 meV, and so the Huang–Rhys factor is 26. The two states' parabolas cross 0.00 eV up, which is the classical barrier to capture without light. Any error in HSE06's gap passes into these energies. This capture is at the level (+3/+2), 0.24 eV above the valence-band top and 0.23 eV below the conduction-band bottom. That isn't among the levels above, since the state at a charge of +2 misses being stable by 0.12 eV where it comes nearest. In that state, with one unpaired electron and 61% of the atoms' spin on three Te and one Sb, it has 1 Sb at 2.28 Å and 3 Te at 2.29 Å, and one Sb atom has moved 1.1 Å away from it.", "A shallow level's depth isn't the hybrid's own, since the model takes the mass and permittivity that the study in r²SCAN used."], "on DD-RSH-CAM": ["Our DFT code then relaxed the perfect cell and five of the defect's structures in DD-RSH-CAM, on the same lattice but without dispersion forces. The perfect cell's atoms moved by up to 0.01 Å, which gained 0.00 eV, and the defect's structures were given the same moves beforehand. The valence-band top and the gap of 0.28 eV are DD-RSH-CAM's by our DFT code for the crystal's own cell, whose atoms were relaxed likewise, but on a k-mesh and with its symmetry kept. That hardly changed the gap. DD-RSH-CAM's share of exact exchange falls from 100% at short range to 3% at long range, which is the inverse of the crystal's electronic permittivity, and is half way between at 0.4 Å.", "The study in r²SCAN has these doubts. At a charge of −1 the larger supercell gave no usable energy for its lowest state, so that charge's energy and levels aren't settled. Whether a charge more negative than +1 is stable isn't known, since that turns on an energy that this method can't give. The hybrid started only from its structures, so a level beside a charge of −1 isn't settled here either.", "At each structure's end our DFT code searched for a lower electronic state, with the net spin free. The atoms were held in that search, so it can miss a state that is lower only once they have moved. For the states that count it found none more than 0.03 eV lower.", "With r²SCAN+rVV10, VASP also relaxed the states that are stable or nearly so in a larger supercell, of 95 atoms whose images lie 14.9 Å apart, and corrected them likewise. That changed their energies by +0.05 eV at +3, +0.05 eV at +2, +0.03 eV at +1 and +0.04 eV at 0. In that cell they and the perfect crystal were last relaxed with four k-points in place of one, which by itself changed their energies by up to 0.20 eV. One more state was run in that cell, but at a charge of −1, a filled level lies too near an empty one there to be sure that it holds its electrons, so its energy is less sure. DD-RSH-CAM wasn't run in that cell, and its energies at those charges are given the same changes. Any other charge takes the change of the nearest one that was repeated.", "As the Fermi level rises through the gap, the defect's charge goes from +3 to +1, then 0. (+3/+1) lies 0.00 eV above the valence-band top and 0.28 eV below the conduction-band bottom. It takes more than one electron at once (negative U), and there the charge +2 lies 0.11 eV higher. (+1/0) is shallow: no deeper state of its electron was found, and a hydrogen-like model with a calculated band mass of 0.28 free-electron masses binds it by under 0.01 eV. No negative state was found to be stable in the gap (though the crossing (+1/−1) lies only 0.08 eV inside the conduction band).", "Counting from the valence-band top, the study from r²SCAN+rVV10's energies, in HSE06's gap of 0.4 eV, has (+3/+1) at 0.07 eV; (+1/−1) at 0.43 eV. That puts (+3/+1) 0.36 eV and (+1/−1) 0.00 eV below HSE06's conduction-band bottom. Not all of that study's levels are settled.", "At a charge of +3, it has 4 Te at 2.28 to 2.32 Å. At a charge of +1, it has 3 Te at 2.30 Å and 1 Sb at 2.34 Å, and one Sb atom has moved 1.3 Å away from it.", "At a charge of −1 it can rearrange, but the best such structure that was found misses being stable by 0.16 eV where it comes nearest: it has 1 Te at 2.14 Å and 3 Sb at 2.31 Å, and one Te atom has moved 1.0 Å away from it.", "The defect's own relaxation in DD-RSH-CAM gained 0.01 eV at +3, 0.01 eV at +2, 0.01 eV at +1, 0.01 eV at 0 and 0.02 eV at −1.", "A shallow level's depth isn't the hybrid's own, since the model takes the mass and permittivity that the study in r²SCAN used."]}, "run_times": ["HSE06 single point, with a search for lower states, in our DFT code, 2 runs (50 to 51 atoms): 108 to 445 s each on 8 vCPUs (AMD EPYC, Intel Xeon).", "HSE06 relaxation, with a search for lower states, in our DFT code, 7 runs (50 to 51 atoms): 416 to 1,938 s each on 8 vCPUs (Intel Xeon).", "HSE06 band edges of the host in our DFT code (5 atoms): 8 s on 16 vCPUs (AMD EPYC).", "HSE06 relaxation of the host's own cell in our DFT code (5 atoms): 22 s on 8 vCPUs (Intel Xeon).", "HSE06 band edges of the host in our DFT code (5 atoms): 18 s on 8 vCPUs (Intel Xeon).", "DD-RSH-CAM single point, with a search for lower states, in our DFT code (50 atoms): 737 s on 8 vCPUs (Intel Xeon).", "DD-RSH-CAM relaxation, with a search for lower states, in our DFT code, 6 runs (50 to 51 atoms): 294 to 1,919 s each on 8 vCPUs (Intel Xeon).", "DD-RSH-CAM band edges of the host in our DFT code (5 atoms): 7 s on 16 vCPUs (AMD EPYC).", "DD-RSH-CAM relaxation of the host's own cell in our DFT code (5 atoms): 43 s on 8 vCPUs (Intel Xeon).", "DD-RSH-CAM band edges of the host in our DFT code (5 atoms): 16 s on 8 vCPUs (AMD EPYC).", "HSE06 single point of a reference in our DFT code (12 atoms): 18 s on 8 vCPUs (AMD EPYC).", "r²SCAN+rVV10 single point, with a search for lower states, in our DFT code, 4 runs (50 to 51 atoms): 74 to 133 s each on 8 vCPUs (Intel Xeon).", "r²SCAN+rVV10 single point of a reference in our DFT code (12 atoms): 5 s on 8 vCPUs (Intel Xeon)."]}